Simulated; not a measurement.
{"formula": "Na3Pa2TiSe6", "space_group": "C2/m", "property": "band gap", "method": {"name": "HSE06, without phonons or spin–orbit coupling", "program": "dft", "known_error": "In our tests HSE06 left no gap in two magnets that are measured to have one of about 1 eV or more."}, "notes": ["The calculation keeps the crystal's symmetry, so it could miss a gap that needs orbitals or charges to order, or atoms to pair.", "The remaining notes are on the crystal's structure and ground state.", "Few compounds of Pa have been made, so a missing competing phase is likelier than usual.", "A partly filled 5f shell has several states in r²SCAN, and a calculation can end in one that is up to 0.1 eV per atom above the lowest, with another gap and another ranking of the magnetic orders.", "r²SCAN puts the filled 5f levels of protactinium too high and the empty ones too low, which can close a gap.", "Without a U, r²SCAN can turn an insulating sulfide or selenide with moments into a metal, as r²SCAN did GaV₄S₈ in our tests, though most such metals had no gap in HSE06 either.", "r²SCAN can give a metal moments that are too large, or that the real one lacks, and can choose the wrong order."], "caution": "Some of these results are doubtful; see the notes after them.", "values": {"band_gap_eV": 0.0}, "structure": {"cell": {"a": 18.294, "b": 4.001, "c": 8.498, "beta": 107.73}, "sites": [["Na", "2a", 0, 0, 0], ["Na", "4i", 0.3325, 0, 0.6685], ["Pa", "4i", 0.3385, 0, 0.1792], ["Ti", "2c", 0, 0, 0.5], ["Se", "4i", 0.1578, 0, 0.577], ["Se", "4i", 0.1698, 0, 0.0753], ["Se", "4i", 0.4997, 0, 0.7221]], "relaxed_in": "r²SCAN", "starting_structure": "a calculated one from the Alexandria database"}, "ground_state": {"method": "r²SCAN", "program": "dft", "energy_above_hull_meV_per_atom": 38, "band_gap_eV": 0.0, "band_gap_with_spin_orbit_eV": 0.0, "magnetic_order": "antiferromagnetic", "kind_of_order_is_decided_in_this_method": false}, "notes_on_the_results": {"notes": ["HSE06's state is the lower of two that were found with the d or f orbitals filled differently, by 17 meV per atom.", "The remaining notes are on the crystal's structure and ground state.", "The ground state's moments on protactinium are the spins alone, without the orbital moments that spin–orbit coupling brings. The real moments on protactinium, and their order, may be quite different, or they may vanish.", "The magnetic order is undecided, since the lowest states are too close to rank with confidence."]}, "run_times": {"this_property": ["HSE06 single point with band energies, 4 runs (24 atoms, 24 k-points, bands at 3 k-points, spin-polarised): 16 to 34 min each on 32 vCPUs (AMD EPYC), summing to 95 min.", "PBEsol+U single point, 3 runs (24 atoms, 5 k-points, spin-polarised): 9 to 19 s each on 4 vCPUs (AMD EPYC), summing to 39 s.", "PBEsol+U search for the lowest filling of the orbitals (24 atoms, 5 k-points, spin-polarised, light settings): 3.1 min on 4 vCPUs (AMD EPYC).", "Together these used 51 vCPU-hours."]}}